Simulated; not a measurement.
{"series": "H, at the dangling bond that H114 leaves in a stack of HfO₂/SiO₂ on Si(001), and in stacks of the same bonding, by the channel's share of Ge", "what_changes": "the channel's share of Ge", "about": "These values are gathered from the members' own records, and the series may have further members that aren't given here. A pair of members is compared in the methods that have both. The methods disagree on it if two put it in opposite orders, each by more than any stated margin, and it's otherwise too close to tell if one is within that margin. Signs are counted likewise. A percentage is null where the mean size is within the margin. Agreement between methods doesn't show that they're right.", "quantities": [{"quantity": "the binding energy against the free atoms or radicals, in eV, with the Fermi level at mid-gap in the material that each member names", "methods_and_checks": [{"for": ["0%: a dangling bond on Si, backed by two Si and one O, with Si"], "about": "Plane-wave PAW DFT, with waves that fade out about a cutoff of 510 eV and end at 561, the one k-point (¼, ¼, ¼) and 0.01 eV of Gaussian smearing. The meta-GGA r²SCAN and the screened hybrid HSE06 each relaxed all the atoms, at a fixed lattice. The learned potential PET-MAD proposed the forms. Each defect is in its lowest held charge, and a group such as OH is whole unless a note says otherwise. A layer's band edges are calculated apart, in the same functional on a k-mesh, and lined up by the potential at its inner atoms. They are the bulk material's, and lack a thin layer's confinement, though a monolayer's are those of the lone sheet. A crystal's have r²SCAN's shift from spin–orbit coupling, which nothing else has, and a glass's lie in the tails of its bands. Against 10 measured activation energies of H₂'s reaction with dangling bonds and of the H's loss, with zero-point terms, HSE06 was 0.35 eV off on average (16% of their size). That missed our marks, but beat predicting no change between like cases. The others' mean misses were: HISS 0.36 eV (17%), r²SCAN 0.39 eV (18%). At the Si and Ge of a channel, its barriers counted from H₂ in the gas were on average 0.33 eV too low (21%), and its energies to free an H atom 0.48 eV too high (18%). Some of the measured barriers count from H₂ dissolved in the oxide, which could move that first error by 0.1 eV (6%) either way. Those are all in Si, SiGe, SiC or SiO₂, and no other material's, passivant's or step's energy was checked. r²SCAN's anharmonic X–H stretches were on average 2.6% from 12 measured ones, some of them on free surfaces. That failed our check, as it did no better between like cases than predicting no change. Against 10 measured levels of dangling bonds at Si and SiC under SiO₂, HSE06 was 0.58 eV off on average (28% of the gap). That failed our check, as it did no better between like cases than predicting no change. On Si its +1/0 levels were on average 0.31 eV too low (28%), and its 0/−1 levels 0.13 eV too high (12%). On SiC those of a C adatom over a second-layer C, which may not be the measured centre, were 2.01 eV too high (62%). Against 46 measured levels of main-group defects in bulk crystals, placed in the middle of such stacks' channels, HSE06 gave a value for 43, and was 0.13 eV off on average (7% of the gap). That missed our marks, but beat predicting no change between like cases. Against 24 measured levels of transition metals placed likewise, HSE06 was 0.18 eV off on average (13% of the gap). That passed our check. Against 9 measured levels in insulators, which are less surely assigned, HSE06 gave a value for 7, and was 0.54 eV off on average (8% of the insulator's calculated gap), mostly too low. That missed our marks, but beat predicting no change between like cases. Against 36 measured valence offsets at insulators, HSE06 was 0.73 eV off on average (36% of their size), mostly too low. That missed our marks, but beat predicting no change between like cases. HSE06's isotropic hyperfine couplings were a median of 22% from 9 measured ones. That missed our marks, but beat predicting no change between like cases. For HfO₂/SiO₂ on Si(001), the HSE06 barrier for holes from Si into amorphous SiO₂, as a mean over its interfaces, is 0.61 eV (14%) under the median of 4 laboratories' measurements. For HfO₂/SiO₂ on Si(001), the HSE06 barrier for holes from amorphous HfO₂ into amorphous SiO₂, as a mean over its interfaces, is 0.54 eV (53%) under the median of 2 laboratories' measurements. For HfO₂/SiO₂ on Si(001), the HSE06 barrier for electrons from the valence edge of Si into amorphous SiO₂, as a mean over its interfaces, is 0.63 eV (15%) under the median of 2 laboratories' measurements. "}, {"for": ["25%: a dangling bond on Si, backed by two Ge and one O, with Si₀.₇₅Ge₀.₂₅"], "about": "Plane-wave PAW DFT, with waves that fade out about a cutoff of 510 eV and end at 561, the one k-point (¼, ¼, ¼) and 0.01 eV of Gaussian smearing. The meta-GGA r²SCAN and the screened hybrid HSE06 each relaxed all the atoms, at a fixed lattice. The learned potential PET-MAD proposed the forms. Each defect is in its lowest held charge, and a group such as OH is whole unless a note says otherwise. A layer's band edges are calculated apart, in the same functional on a k-mesh, and lined up by the potential at its inner atoms. They are the bulk material's, and lack a thin layer's confinement, though a monolayer's are those of the lone sheet. A crystal's have r²SCAN's shift from spin–orbit coupling, which nothing else has, and a glass's lie in the tails of its bands. Against 10 measured activation energies of H₂'s reaction with dangling bonds and of the H's loss, with zero-point terms, HSE06 was 0.35 eV off on average (16% of their size). That missed our marks, but beat predicting no change between like cases. The others' mean misses were: HISS 0.36 eV (17%), r²SCAN 0.39 eV (18%). At the Si and Ge of a channel, its barriers counted from H₂ in the gas were on average 0.33 eV too low (21%), and its energies to free an H atom 0.48 eV too high (18%). Some of the measured barriers count from H₂ dissolved in the oxide, which could move that first error by 0.1 eV (6%) either way. Those are all in Si, SiGe, SiC or SiO₂, and no other material's, passivant's or step's energy was checked. r²SCAN's anharmonic X–H stretches were on average 2.6% from 12 measured ones, some of them on free surfaces. That failed our check, as it did no better between like cases than predicting no change. Against 10 measured levels of dangling bonds at Si and SiC under SiO₂, HSE06 was 0.58 eV off on average (28% of the gap). That failed our check, as it did no better between like cases than predicting no change. On Si its +1/0 levels were on average 0.31 eV too low (28%), and its 0/−1 levels 0.13 eV too high (12%). On SiC those of a C adatom over a second-layer C, which may not be the measured centre, were 2.01 eV too high (62%). Against 46 measured levels of main-group defects in bulk crystals, placed in the middle of such stacks' channels, HSE06 gave a value for 43, and was 0.13 eV off on average (7% of the gap). That missed our marks, but beat predicting no change between like cases. Against 24 measured levels of transition metals placed likewise, HSE06 was 0.18 eV off on average (13% of the gap). That passed our check. Against 9 measured levels in insulators, which are less surely assigned, HSE06 gave a value for 7, and was 0.54 eV off on average (8% of the insulator's calculated gap), mostly too low. That missed our marks, but beat predicting no change between like cases. Against 36 measured valence offsets at insulators, HSE06 was 0.73 eV off on average (36% of their size), mostly too low. That missed our marks, but beat predicting no change between like cases. HSE06's isotropic hyperfine couplings were a median of 22% from 9 measured ones. That missed our marks, but beat predicting no change between like cases. For HfO₂/SiO₂ on Si₀.₇₅Ge₀.₂₅(001), the HSE06 barrier for holes from amorphous HfO₂ into amorphous SiO₂, as a mean over its interfaces, is 0.54 eV (53%) under the median of 2 laboratories' measurements. "}, {"for": ["50%: a dangling bond on Si, backed by one Ge, one O and one Si, with Si₀.₅Ge₀.₅"], "about": "Plane-wave PAW DFT, with waves that fade out about a cutoff of 510 eV and end at 561, the one k-point (¼, ¼, ¼) and 0.01 eV of Gaussian smearing. The meta-GGA r²SCAN and the screened hybrid HSE06 each relaxed all the atoms, at a fixed lattice. The learned potential PET-MAD proposed the forms. Each defect is in its lowest held charge, and a group such as OH is whole unless a note says otherwise. A layer's band edges are calculated apart, in the same functional on a k-mesh, and lined up by the potential at its inner atoms. They are the bulk material's, and lack a thin layer's confinement, though a monolayer's are those of the lone sheet. A crystal's have r²SCAN's shift from spin–orbit coupling, which nothing else has, and a glass's lie in the tails of its bands. Against 10 measured activation energies of H₂'s reaction with dangling bonds and of the H's loss, with zero-point terms, HSE06 was 0.35 eV off on average (16% of their size). That missed our marks, but beat predicting no change between like cases. The others' mean misses were: HISS 0.36 eV (17%), r²SCAN 0.39 eV (18%). At the Si and Ge of a channel, its barriers counted from H₂ in the gas were on average 0.33 eV too low (21%), and its energies to free an H atom 0.48 eV too high (18%). Some of the measured barriers count from H₂ dissolved in the oxide, which could move that first error by 0.1 eV (6%) either way. Those are all in Si, SiGe, SiC or SiO₂, and no other material's, passivant's or step's energy was checked. r²SCAN's anharmonic X–H stretches were on average 2.6% from 12 measured ones, some of them on free surfaces. That failed our check, as it did no better between like cases than predicting no change. Against 10 measured levels of dangling bonds at Si and SiC under SiO₂, HSE06 was 0.58 eV off on average (28% of the gap). That failed our check, as it did no better between like cases than predicting no change. On Si its +1/0 levels were on average 0.31 eV too low (28%), and its 0/−1 levels 0.13 eV too high (12%). On SiC those of a C adatom over a second-layer C, which may not be the measured centre, were 2.01 eV too high (62%). Against 46 measured levels of main-group defects in bulk crystals, placed in the middle of such stacks' channels, HSE06 gave a value for 43, and was 0.13 eV off on average (7% of the gap). That missed our marks, but beat predicting no change between like cases. Against 24 measured levels of transition metals placed likewise, HSE06 was 0.18 eV off on average (13% of the gap). That passed our check. Against 9 measured levels in insulators, which are less surely assigned, HSE06 gave a value for 7, and was 0.54 eV off on average (8% of the insulator's calculated gap), mostly too low. That missed our marks, but beat predicting no change between like cases. Against 36 measured valence offsets at insulators, HSE06 was 0.73 eV off on average (36% of their size), mostly too low. That missed our marks, but beat predicting no change between like cases. HSE06's isotropic hyperfine couplings were a median of 22% from 9 measured ones. That missed our marks, but beat predicting no change between like cases. For HfO₂/SiO₂ on Si₀.₅Ge₀.₅(001), the HSE06 barrier for holes from amorphous HfO₂ into amorphous SiO₂, as a mean over its interfaces, is 0.54 eV (53%) under the median of 2 laboratories' measurements. For HfO₂/SiO₂ on Si₀.₅Ge₀.₅(001), the HSE06 barrier for electrons from Si₀.₅Ge₀.₅ into amorphous SiO₂, as a mean over its interfaces, is 0.75 eV (24%) under one laboratory's measurement. "}], "members": [{"member": "0%: a dangling bond on Si, backed by two Si and one O, with Si", "HSE06": 3.64, "HISS": 3.7, "r²SCAN": 3.65}, {"member": "25%: a dangling bond on Si, backed by two Ge and one O, with Si₀.₇₅Ge₀.₂₅", "HSE06": 3.64, "HISS": 3.72, "r²SCAN": 3.66}, {"member": "50%: a dangling bond on Si, backed by one Ge, one O and one Si, with Si₀.₅Ge₀.₅", "HSE06": 3.64, "HISS": 3.71, "r²SCAN": 3.65}], "agreement": {"margin": 0.05, "all methods": {"on_each_member's_sign": {"agree": 3, "disagree": 0}, "on_each_pair's_order": {"agree": 0, "disagree": 0, "too_close_to_tell": 3}}, "HISS against HSE06": {"on_each_member's_sign": {"agree": 3, "disagree": 0}, "on_each_pair's_order": {"agree": 0, "disagree": 0, "too_close_to_tell": 3}, "mean_difference": 0.07, "mean_absolute_difference_as_percent_of_the_mean_size": 1.9, "mean_absolute_difference_in_changes_between_members_as_percent_of_their_mean_size": null}, "r²SCAN against HSE06": {"on_each_member's_sign": {"agree": 3, "disagree": 0}, "on_each_pair's_order": {"agree": 0, "disagree": 0, "too_close_to_tell": 3}, "mean_difference": 0.0133, "mean_absolute_difference_as_percent_of_the_mean_size": 0.4, "mean_absolute_difference_in_changes_between_members_as_percent_of_their_mean_size": null}}}, {"quantity": "the energy that passivation takes up, in eV, with atoms exchanged with their elements and the Fermi level at mid-gap in the material that each member names", "methods_and_checks": [{"for": ["0%: a dangling bond on Si, backed by two Si and one O, with Si"], "about": "Plane-wave PAW DFT, with waves that fade out about a cutoff of 510 eV and end at 561, the one k-point (¼, ¼, ¼) and 0.01 eV of Gaussian smearing. The meta-GGA r²SCAN and the screened hybrid HSE06 each relaxed all the atoms, at a fixed lattice. The learned potential PET-MAD proposed the forms. Each defect is in its lowest held charge, and a group such as OH is whole unless a note says otherwise. A layer's band edges are calculated apart, in the same functional on a k-mesh, and lined up by the potential at its inner atoms. They are the bulk material's, and lack a thin layer's confinement, though a monolayer's are those of the lone sheet. A crystal's have r²SCAN's shift from spin–orbit coupling, which nothing else has, and a glass's lie in the tails of its bands. Against 10 measured activation energies of H₂'s reaction with dangling bonds and of the H's loss, with zero-point terms, HSE06 was 0.35 eV off on average (16% of their size). That missed our marks, but beat predicting no change between like cases. The others' mean misses were: HISS 0.36 eV (17%), r²SCAN 0.39 eV (18%). At the Si and Ge of a channel, its barriers counted from H₂ in the gas were on average 0.33 eV too low (21%), and its energies to free an H atom 0.48 eV too high (18%). Some of the measured barriers count from H₂ dissolved in the oxide, which could move that first error by 0.1 eV (6%) either way. Those are all in Si, SiGe, SiC or SiO₂, and no other material's, passivant's or step's energy was checked. r²SCAN's anharmonic X–H stretches were on average 2.6% from 12 measured ones, some of them on free surfaces. That failed our check, as it did no better between like cases than predicting no change. Against 10 measured levels of dangling bonds at Si and SiC under SiO₂, HSE06 was 0.58 eV off on average (28% of the gap). That failed our check, as it did no better between like cases than predicting no change. On Si its +1/0 levels were on average 0.31 eV too low (28%), and its 0/−1 levels 0.13 eV too high (12%). On SiC those of a C adatom over a second-layer C, which may not be the measured centre, were 2.01 eV too high (62%). Against 46 measured levels of main-group defects in bulk crystals, placed in the middle of such stacks' channels, HSE06 gave a value for 43, and was 0.13 eV off on average (7% of the gap). That missed our marks, but beat predicting no change between like cases. Against 24 measured levels of transition metals placed likewise, HSE06 was 0.18 eV off on average (13% of the gap). That passed our check. Against 9 measured levels in insulators, which are less surely assigned, HSE06 gave a value for 7, and was 0.54 eV off on average (8% of the insulator's calculated gap), mostly too low. That missed our marks, but beat predicting no change between like cases. Against 36 measured valence offsets at insulators, HSE06 was 0.73 eV off on average (36% of their size), mostly too low. That missed our marks, but beat predicting no change between like cases. HSE06's isotropic hyperfine couplings were a median of 22% from 9 measured ones. That missed our marks, but beat predicting no change between like cases. For HfO₂/SiO₂ on Si(001), the HSE06 barrier for holes from Si into amorphous SiO₂, as a mean over its interfaces, is 0.61 eV (14%) under the median of 4 laboratories' measurements. For HfO₂/SiO₂ on Si(001), the HSE06 barrier for holes from amorphous HfO₂ into amorphous SiO₂, as a mean over its interfaces, is 0.54 eV (53%) under the median of 2 laboratories' measurements. For HfO₂/SiO₂ on Si(001), the HSE06 barrier for electrons from the valence edge of Si into amorphous SiO₂, as a mean over its interfaces, is 0.63 eV (15%) under the median of 2 laboratories' measurements. "}, {"for": ["25%: a dangling bond on Si, backed by two Ge and one O, with Si₀.₇₅Ge₀.₂₅"], "about": "Plane-wave PAW DFT, with waves that fade out about a cutoff of 510 eV and end at 561, the one k-point (¼, ¼, ¼) and 0.01 eV of Gaussian smearing. The meta-GGA r²SCAN and the screened hybrid HSE06 each relaxed all the atoms, at a fixed lattice. The learned potential PET-MAD proposed the forms. Each defect is in its lowest held charge, and a group such as OH is whole unless a note says otherwise. A layer's band edges are calculated apart, in the same functional on a k-mesh, and lined up by the potential at its inner atoms. They are the bulk material's, and lack a thin layer's confinement, though a monolayer's are those of the lone sheet. A crystal's have r²SCAN's shift from spin–orbit coupling, which nothing else has, and a glass's lie in the tails of its bands. Against 10 measured activation energies of H₂'s reaction with dangling bonds and of the H's loss, with zero-point terms, HSE06 was 0.35 eV off on average (16% of their size). That missed our marks, but beat predicting no change between like cases. The others' mean misses were: HISS 0.36 eV (17%), r²SCAN 0.39 eV (18%). At the Si and Ge of a channel, its barriers counted from H₂ in the gas were on average 0.33 eV too low (21%), and its energies to free an H atom 0.48 eV too high (18%). Some of the measured barriers count from H₂ dissolved in the oxide, which could move that first error by 0.1 eV (6%) either way. Those are all in Si, SiGe, SiC or SiO₂, and no other material's, passivant's or step's energy was checked. r²SCAN's anharmonic X–H stretches were on average 2.6% from 12 measured ones, some of them on free surfaces. That failed our check, as it did no better between like cases than predicting no change. Against 10 measured levels of dangling bonds at Si and SiC under SiO₂, HSE06 was 0.58 eV off on average (28% of the gap). That failed our check, as it did no better between like cases than predicting no change. On Si its +1/0 levels were on average 0.31 eV too low (28%), and its 0/−1 levels 0.13 eV too high (12%). On SiC those of a C adatom over a second-layer C, which may not be the measured centre, were 2.01 eV too high (62%). Against 46 measured levels of main-group defects in bulk crystals, placed in the middle of such stacks' channels, HSE06 gave a value for 43, and was 0.13 eV off on average (7% of the gap). That missed our marks, but beat predicting no change between like cases. Against 24 measured levels of transition metals placed likewise, HSE06 was 0.18 eV off on average (13% of the gap). That passed our check. Against 9 measured levels in insulators, which are less surely assigned, HSE06 gave a value for 7, and was 0.54 eV off on average (8% of the insulator's calculated gap), mostly too low. That missed our marks, but beat predicting no change between like cases. Against 36 measured valence offsets at insulators, HSE06 was 0.73 eV off on average (36% of their size), mostly too low. That missed our marks, but beat predicting no change between like cases. HSE06's isotropic hyperfine couplings were a median of 22% from 9 measured ones. That missed our marks, but beat predicting no change between like cases. For HfO₂/SiO₂ on Si₀.₇₅Ge₀.₂₅(001), the HSE06 barrier for holes from amorphous HfO₂ into amorphous SiO₂, as a mean over its interfaces, is 0.54 eV (53%) under the median of 2 laboratories' measurements. "}, {"for": ["50%: a dangling bond on Si, backed by one Ge, one O and one Si, with Si₀.₅Ge₀.₅"], "about": "Plane-wave PAW DFT, with waves that fade out about a cutoff of 510 eV and end at 561, the one k-point (¼, ¼, ¼) and 0.01 eV of Gaussian smearing. The meta-GGA r²SCAN and the screened hybrid HSE06 each relaxed all the atoms, at a fixed lattice. The learned potential PET-MAD proposed the forms. Each defect is in its lowest held charge, and a group such as OH is whole unless a note says otherwise. A layer's band edges are calculated apart, in the same functional on a k-mesh, and lined up by the potential at its inner atoms. They are the bulk material's, and lack a thin layer's confinement, though a monolayer's are those of the lone sheet. A crystal's have r²SCAN's shift from spin–orbit coupling, which nothing else has, and a glass's lie in the tails of its bands. Against 10 measured activation energies of H₂'s reaction with dangling bonds and of the H's loss, with zero-point terms, HSE06 was 0.35 eV off on average (16% of their size). That missed our marks, but beat predicting no change between like cases. The others' mean misses were: HISS 0.36 eV (17%), r²SCAN 0.39 eV (18%). At the Si and Ge of a channel, its barriers counted from H₂ in the gas were on average 0.33 eV too low (21%), and its energies to free an H atom 0.48 eV too high (18%). Some of the measured barriers count from H₂ dissolved in the oxide, which could move that first error by 0.1 eV (6%) either way. Those are all in Si, SiGe, SiC or SiO₂, and no other material's, passivant's or step's energy was checked. r²SCAN's anharmonic X–H stretches were on average 2.6% from 12 measured ones, some of them on free surfaces. That failed our check, as it did no better between like cases than predicting no change. Against 10 measured levels of dangling bonds at Si and SiC under SiO₂, HSE06 was 0.58 eV off on average (28% of the gap). That failed our check, as it did no better between like cases than predicting no change. On Si its +1/0 levels were on average 0.31 eV too low (28%), and its 0/−1 levels 0.13 eV too high (12%). On SiC those of a C adatom over a second-layer C, which may not be the measured centre, were 2.01 eV too high (62%). Against 46 measured levels of main-group defects in bulk crystals, placed in the middle of such stacks' channels, HSE06 gave a value for 43, and was 0.13 eV off on average (7% of the gap). That missed our marks, but beat predicting no change between like cases. Against 24 measured levels of transition metals placed likewise, HSE06 was 0.18 eV off on average (13% of the gap). That passed our check. Against 9 measured levels in insulators, which are less surely assigned, HSE06 gave a value for 7, and was 0.54 eV off on average (8% of the insulator's calculated gap), mostly too low. That missed our marks, but beat predicting no change between like cases. Against 36 measured valence offsets at insulators, HSE06 was 0.73 eV off on average (36% of their size), mostly too low. That missed our marks, but beat predicting no change between like cases. HSE06's isotropic hyperfine couplings were a median of 22% from 9 measured ones. That missed our marks, but beat predicting no change between like cases. For HfO₂/SiO₂ on Si₀.₅Ge₀.₅(001), the HSE06 barrier for holes from amorphous HfO₂ into amorphous SiO₂, as a mean over its interfaces, is 0.54 eV (53%) under the median of 2 laboratories' measurements. For HfO₂/SiO₂ on Si₀.₅Ge₀.₅(001), the HSE06 barrier for electrons from Si₀.₅Ge₀.₅ into amorphous SiO₂, as a mean over its interfaces, is 0.75 eV (24%) under one laboratory's measurement. "}], "members": [{"member": "0%: a dangling bond on Si, backed by two Si and one O, with Si", "HSE06": -1.37, "HISS": -1.44, "r²SCAN": -1.32}, {"member": "25%: a dangling bond on Si, backed by two Ge and one O, with Si₀.₇₅Ge₀.₂₅", "HSE06": -1.38, "HISS": -1.45, "r²SCAN": -1.33}, {"member": "50%: a dangling bond on Si, backed by one Ge, one O and one Si, with Si₀.₅Ge₀.₅", "HSE06": -1.37, "HISS": -1.45, "r²SCAN": -1.32}], "agreement": {"margin": 0.05, "all methods": {"on_each_member's_sign": {"agree": 3, "disagree": 0}, "on_each_pair's_order": {"agree": 0, "disagree": 0, "too_close_to_tell": 3}}, "HISS against HSE06": {"on_each_member's_sign": {"agree": 3, "disagree": 0}, "on_each_pair's_order": {"agree": 0, "disagree": 0, "too_close_to_tell": 3}, "mean_difference": -0.0733, "mean_absolute_difference_as_percent_of_the_mean_size": 5.3, "mean_absolute_difference_in_changes_between_members_as_percent_of_their_mean_size": null}, "r²SCAN against HSE06": {"on_each_member's_sign": {"agree": 3, "disagree": 0}, "on_each_pair's_order": {"agree": 0, "disagree": 0, "too_close_to_tell": 3}, "mean_difference": 0.05, "mean_absolute_difference_as_percent_of_the_mean_size": 3.6, "mean_absolute_difference_in_changes_between_members_as_percent_of_their_mean_size": null}}}]}